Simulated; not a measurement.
{"material": "amorphous SiO₂/largely crystalline HfO₂ with an oxide layer of 75% Ta and 25% Cs", "family": "dipole layers between amorphous silica and largely crystalline hafnia", "design": {"dopant": "Ta", "codopant": "Cs", "share": 25}, "added_cations_1e14_per_cm2": {"Cs": 1.81, "Ta": 5.44}, "method": "Learned potentials made this structure. NEP89 quenched the two films, and PET-MAD relaxed them, and then, with every mass set to 25 u, melted the middle of the stack at 5000 K, held it at 3200 K for 4.5 ps, cooled it to 1400 K in 9 ps and then to 100 K, and relaxed it. r²SCAN at 500 eV (PAW, Γ point, dipole correction) then relaxed it for up to 12 steps, towards 0.12 eV/Å. Atoms tagged 0 stayed where the potentials put them, and those tagged 2 moved as one body. The undoped stacks' and crystalline oxides' values were calculated beforehand in the DFT code, with the same PAW files. A threshold shift is the vacuum step of a blank, which is the same stack with a layer of HfO₂, less this stack's.", "check_against_measurements": "This method missed its check: for six elements, differences between mean shifts were 0.32 V off, where 0.25 was allowed and predicting no change gives 0.44. That supports a large change's direction, and not its size. The other quantities are unchecked. No measured shift was compared for Cs.", "limits": "There is no silicon channel, gate metal or fixed charge, and the layer was put at the interface by hand. The potentials have no explicit long-range electrostatics. PET-MAD's energies favour large dipoles more than r²SCAN's do, so it probably exaggerates differences between layers. The slab's free faces can set its gap. The melt's height is fixed by an assumed volume for each oxide, which the added thickness mostly repeats.", "note": "This is one small glass. Its step scatters from glass to glass by 0.6 to 1.2 V, depending on the layer, so only the mean of many is a prediction. A state's shares are as the DFT code divides it among the atoms, and another division would give other shares.", "zero_of_the_shifts": "The blank only adds HfO₂ to HfO₂, which should shift nothing, yet its vacuum step lies 0.26 ± 0.05 V from that of the stack with no layer, for an unknown cause. So the zero of these shifts is unsure by about that much, and those from the blank were mostly more negative than the measured ones.", "threshold_shift_of_all_cells_V": {"mean": -0.837, "standard_error": 0.093, "cells": 128, "mean_from_the_stack_with_no_layer": -0.572}, "r2SCAN": {"vacuum_step_hafnia_less_silica_eV": 0.839, "slab_gap_eV": 3.046, "highest_filled_state_shares": {"O": 0.94, "Si": 0.0, "Hf": 0.06, "Ta": 0.0, "Cs": 0.0}, "lowest_empty_state_shares": {"O": 0.67, "Si": 0.29, "Hf": 0.0, "Ta": 0.04, "Cs": 0.0}, "threshold_shift_V": -2.842, "largest_force_left_eV_per_angstrom": 0.092, "dopants": {"Cs": {"effective_coordination_number": 5.78, "oxygen_bond_angstrom": 3.03, "share_of_its_oxygens_on_Si": 0.57, "share_of_its_oxygens_on_Hf": 0.5}, "Ta": {"effective_coordination_number": 4.72, "oxygen_bond_angstrom": 1.917, "share_of_its_oxygens_on_Si": 0.23, "share_of_its_oxygens_on_Hf": 0.69}}, "Si_O_Si_bridges": 44, "oxygens_on_one_Si": 8, "O_O_bonds": 0}, "structure_from_the_learned_potentials": {"cell_angstrom": [10.5, 10.5, 31.0], "elements": "O O Si O Si Si Si O O O O Si O O O O O O O Si O Si O Si O Si Si O O Si O Si O O O O O Si O O Si O Si Si O O Si O O O O Si Si O O O Si O Si O O O O O O O O Si O Si Si O Hf O O Hf O Hf O O Hf O Hf O O O O O Hf Hf O O Hf O O O O Hf O O Hf O O O O O O O Hf Hf O O O O Hf O Hf O Hf Hf O O Hf Hf Hf O O Hf O O Hf O Hf O O O O Hf O Hf O O O O Ta O O O Ta O O O O Cs Ta Ta O O O O O O Ta Cs O O O Ta", "tags": "011100011011011010010101011011011011110001000101111110110001100010011101221111111222212112211211212112111122122121222221122211212222211122112121111111111111111111111111", "positions_angstrom": [[1.367, 3.552, 9.435], [2.241, 5.318, 11.312], [6.879, 4.896, 9.962], [4.682, 4.027, 12.161], [2.68, 0.043, 7.64], [1.785, 3.06, 7.939], [7.221, 2.867, 6.324], [4.376, 9.322, 13.441], [8.821, 8.704, 11.228], [1.906, 1.447, 7.872], [6.221, 9.442, 11.683], [3.91, 7.972, 12.673], [5.672, 4.278, 9.027], [2.45, 7.448, 13.11], [4.868, 6.717, 13.048], [3.459, 10.0, 8.986], [3.331, 2.713, 13.917], [0.466, 3.497, 7.013], [2.461, 7.602, 8.965], [0.155, 4.138, 13.401], [6.526, 1.433, 5.922], [0.142, 9.129, 18.128], [8.234, 2.994, 7.676], [7.634, 9.787, 10.935], [9.153, 5.465, 6.946], [5.493, 5.397, 12.366], [8.026, 0.886, 13.285], [6.089, 9.77, 7.156], [8.123, 0.65, 11.66], [5.464, 10.357, 12.823], [8.081, 5.749, 9.264], [10.463, 8.799, 11.195], [0.446, 3.587, 11.896], [5.876, 3.805, 6.536], [1.17, 0.39, 14.789], [0.41, 7.249, 11.475], [6.065, 5.924, 10.948], [1.74, 3.773, 10.958], [10.291, 7.312, 8.259], [7.688, 7.738, 7.734], [4.943, 3.433, 7.847], [9.21, 0.123, 14.049], [8.811, 6.591, 8.067], [9.366, 3.856, 6.793], [3.839, 0.305, 6.492], [3.77, 8.304, 11.11], [5.399, 0.698, 6.889], [2.807, 2.61, 11.315], [9.133, 4.65, 13.27], [6.697, 4.906, 13.335], [3.055, 6.46, 20.165], [1.518, 6.409, 12.284], [7.82, 3.911, 12.694], [5.242, 8.067, 8.946], [7.58, 3.866, 11.072], [3.502, 0.791, 15.866], [3.756, 8.474, 9.518], [8.5, 3.417, 5.404], [6.584, 8.789, 8.324], [4.831, 1.25, 12.284], [0.938, 5.592, 13.583], [1.533, 9.385, 7.343], [3.312, 3.668, 7.637], [7.314, 9.8, 9.373], [6.653, 0.203, 13.866], [0.505, 9.265, 9.736], [5.182, 1.82, 8.079], [0.193, 9.898, 13.98], [7.867, 2.474, 13.413], [3.958, 2.613, 12.439], [1.046, 8.33, 8.522], [0.506, 9.788, 12.355], [8.401, 9.674, 24.062], [4.903, 0.609, 25.589], [2.17, 3.011, 16.743], [10.073, 2.599, 21.457], [1.294, 9.509, 21.951], [4.911, 5.493, 20.271], [8.439, 1.611, 21.897], [4.941, 6.931, 21.723], [8.348, 5.414, 20.258], [10.149, 5.542, 23.78], [1.397, 4.423, 24.066], [3.151, 0.286, 23.777], [3.15, 5.533, 23.771], [1.386, 1.583, 21.739], [10.151, 0.291, 23.769], [8.489, 5.082, 18.131], [1.219, 6.949, 15.687], [6.651, 7.009, 25.162], [1.399, 0.608, 25.59], [10.073, 6.51, 19.982], [4.796, 10.419, 19.987], [1.397, 3.05, 25.54], [10.367, 1.178, 19.756], [8.445, 9.303, 21.948], [4.896, 3.051, 25.544], [1.312, 5.475, 20.403], [3.149, 3.007, 23.584], [10.373, 5.421, 16.076], [6.805, 2.621, 21.483], [8.398, 5.862, 25.596], [2.734, 8.368, 15.889], [1.293, 6.954, 21.836], [4.805, 3.569, 16.933], [1.497, 4.107, 21.865], [10.15, 8.264, 23.583], [6.65, 8.263, 23.579], [6.699, 8.142, 21.45], [10.151, 7.012, 25.168], [4.9, 5.86, 25.585], [4.831, 4.132, 21.903], [10.151, 3.015, 23.582], [7.832, 1.983, 19.471], [3.151, 7.006, 25.158], [3.15, 8.259, 23.575], [10.152, 1.758, 25.164], [6.652, 0.29, 23.772], [6.651, 1.756, 25.167], [3.265, 2.754, 21.343], [8.359, 4.139, 21.851], [8.402, 0.608, 25.59], [1.4, 9.673, 24.061], [3.151, 1.756, 25.168], [10.012, 8.023, 21.506], [2.968, 9.314, 20.079], [8.4, 8.303, 25.535], [3.149, 7.946, 21.548], [4.9, 8.301, 25.533], [8.402, 3.05, 25.537], [4.9, 4.418, 24.065], [6.651, 5.538, 23.774], [8.401, 4.425, 24.067], [6.444, 3.974, 19.828], [4.48, 9.45, 17.97], [6.688, 6.563, 19.963], [1.403, 8.302, 25.534], [4.902, 9.672, 24.061], [5.06, 1.583, 21.337], [6.262, 2.791, 18.067], [1.402, 5.861, 25.591], [10.141, 3.975, 19.884], [6.645, 3.011, 23.586], [4.84, 9.425, 21.927], [8.97, 1.325, 18.172], [1.424, 5.126, 18.317], [4.61, 5.834, 18.222], [2.943, 1.248, 19.893], [10.198, 4.503, 17.704], [5.292, 1.341, 18.651], [0.379, 7.793, 17.308], [6.474, 9.371, 19.904], [3.362, 3.961, 19.669], [8.006, 7.448, 13.985], [2.135, 2.051, 15.219], [3.073, 9.823, 16.932], [8.371, 6.83, 21.752], [1.442, 10.171, 17.937], [0.174, 8.396, 14.556], [0.595, 3.034, 14.44], [7.613, 1.741, 16.944], [2.749, 5.676, 16.084], [3.371, 4.648, 17.539], [6.809, 7.868, 17.466], [10.069, 2.649, 17.366], [0.16, 9.057, 19.747], [9.311, 9.971, 17.694], [1.453, 0.167, 20.393]]}, "structure_after_r2SCAN": {"cell_angstrom": [10.5, 10.5, 31.0], "elements": "O O Si O Si Si Si O O O O Si O O O O O O O Si O Si O Si O Si Si O O Si O Si O O O O O Si O O Si O Si Si O O Si O O O O Si Si O O O Si O Si O O O O O O O O Si O Si Si O Hf O O Hf O Hf O O Hf O Hf O O O O O Hf Hf O O Hf O O O O Hf O O Hf O O O O O O O Hf Hf O O O O Hf O Hf O Hf Hf O O Hf Hf Hf O O Hf O O Hf O Hf O O O O Hf O Hf O O O O Ta O O O Ta O O O O Cs Ta Ta O O O O O O Ta Cs O O O Ta", "tags": "011100011011011010010101011011011011110001000101111110110001100010011101221111111222212112211211212112111122122121222221122211212222211122112121111111111111111111111111", "positions_angstrom": [[1.367, 3.552, 9.435], [2.186, 5.351, 11.307], [6.864, 4.914, 9.975], [4.63, 4.075, 12.16], [2.68, 0.043, 7.64], [1.785, 3.06, 7.939], [7.221, 2.867, 6.324], [4.33, 9.36, 13.435], [8.794, 8.746, 11.236], [1.906, 1.447, 7.872], [6.163, 9.522, 11.665], [3.876, 8.008, 12.67], [5.672, 4.278, 9.027], [2.418, 7.492, 13.073], [4.851, 6.764, 13.035], [3.459, 10.0, 8.986], [3.198, 2.821, 13.917], [0.466, 3.497, 7.013], [2.461, 7.602, 8.965], [0.085, 4.179, 13.38], [6.526, 1.433, 5.922], [-0.206, 9.345, 18.138], [8.234, 2.994, 7.676], [7.6, 9.82, 10.952], [9.153, 5.465, 6.946], [5.454, 5.432, 12.364], [7.976, 0.925, 13.28], [6.089, 9.77, 7.156], [8.076, 0.701, 11.648], [5.409, 10.413, 12.833], [8.081, 5.749, 9.264], [10.437, 8.824, 11.21], [0.408, 3.597, 11.885], [5.876, 3.805, 6.536], [1.065, 0.414, 14.821], [0.374, 7.273, 11.471], [6.039, 5.943, 10.936], [1.708, 3.803, 10.969], [10.291, 7.312, 8.259], [7.688, 7.738, 7.734], [4.943, 3.433, 7.847], [9.141, 0.13, 14.023], [8.811, 6.591, 8.067], [9.366, 3.856, 6.793], [3.839, 0.305, 6.492], [3.773, 8.335, 11.099], [5.399, 0.698, 6.889], [2.785, 2.646, 11.302], [9.083, 4.728, 13.186], [6.649, 4.926, 13.328], [2.647, 6.635, 20.191], [1.47, 6.436, 12.307], [7.778, 3.944, 12.69], [5.242, 8.067, 8.946], [7.537, 3.871, 11.064], [3.351, 0.865, 15.842], [3.756, 8.474, 9.518], [8.5, 3.417, 5.404], [6.584, 8.789, 8.324], [4.762, 1.312, 12.332], [0.885, 5.607, 13.578], [1.533, 9.385, 7.343], [3.312, 3.668, 7.637], [7.314, 9.8, 9.373], [6.6, 0.26, 13.864], [0.505, 9.265, 9.736], [5.182, 1.82, 8.079], [0.126, 9.918, 13.974], [7.847, 2.516, 13.412], [3.886, 2.675, 12.479], [1.046, 8.33, 8.522], [0.48, 9.832, 12.349], [7.982, 9.869, 24.075], [4.484, 0.804, 25.602], [1.946, 3.028, 16.78], [9.658, 2.8, 21.471], [0.874, 9.7, 21.97], [4.509, 5.69, 20.3], [8.046, 1.787, 21.911], [4.529, 7.121, 21.74], [7.921, 5.608, 20.26], [9.73, 5.737, 23.794], [0.978, 4.618, 24.079], [2.732, 0.481, 23.79], [2.73, 5.728, 23.784], [0.97, 1.777, 21.787], [9.732, 0.486, 23.782], [8.047, 5.237, 18.112], [0.964, 7.022, 15.842], [6.232, 7.204, 25.176], [0.98, 0.803, 25.603], [9.636, 6.721, 19.937], [4.394, 10.631, 20.05], [0.978, 3.245, 25.553], [10.011, 1.404, 19.75], [8.032, 9.491, 21.943], [4.477, 3.246, 25.557], [0.881, 5.693, 20.398], [2.73, 3.202, 23.597], [9.981, 5.6, 16.063], [6.416, 2.804, 21.529], [7.979, 6.057, 25.609], [2.501, 8.425, 15.976], [0.857, 7.146, 21.823], [4.522, 3.764, 16.962], [1.089, 4.304, 21.842], [9.731, 8.46, 23.596], [6.231, 8.458, 23.592], [6.286, 8.334, 21.47], [9.732, 7.207, 25.181], [4.481, 6.055, 25.598], [4.389, 4.34, 21.914], [9.732, 3.21, 23.595], [7.534, 2.23, 19.471], [2.732, 7.202, 25.172], [2.731, 8.454, 23.588], [9.733, 1.953, 25.177], [6.233, 0.485, 23.785], [6.232, 1.951, 25.18], [2.856, 2.955, 21.386], [7.974, 4.318, 21.848], [7.982, 0.803, 25.603], [0.981, 9.868, 24.074], [2.732, 1.951, 25.181], [9.586, 8.227, 21.512], [2.56, 9.513, 20.118], [7.981, 8.498, 25.549], [2.733, 8.131, 21.569], [4.48, 8.496, 25.546], [7.983, 3.245, 25.551], [4.481, 4.614, 24.078], [6.232, 5.733, 23.787], [7.982, 4.62, 24.081], [6.06, 4.172, 19.869], [4.063, 9.648, 18.059], [6.272, 6.768, 19.966], [0.984, 8.497, 25.547], [4.483, 9.868, 24.074], [4.662, 1.793, 21.389], [5.959, 2.969, 18.111], [0.983, 6.056, 25.604], [9.752, 4.197, 19.858], [6.226, 3.206, 23.6], [4.425, 9.616, 21.941], [8.656, 1.543, 18.172], [1.044, 5.345, 18.282], [4.207, 6.043, 18.236], [2.558, 1.458, 19.943], [9.789, 4.708, 17.737], [4.972, 1.539, 18.715], [0.032, 7.992, 17.336], [6.062, 9.57, 19.927], [2.991, 4.122, 19.636], [7.922, 7.379, 14.337], [1.998, 2.134, 15.234], [2.732, 9.962, 16.929], [7.962, 7.005, 21.754], [1.106, 10.361, 17.913], [0.083, 8.401, 14.503], [0.426, 3.066, 14.438], [7.293, 1.954, 16.945], [2.435, 5.702, 16.077], [3.055, 4.754, 17.614], [6.34, 8.104, 17.504], [9.763, 2.871, 17.35], [-0.216, 9.275, 19.754], [8.974, 10.181, 17.665], [1.066, 0.371, 20.437]]}, "run_times": ["melt and quench of 2 cells with the learned potential PET-MAD, 64 runs (168 atoms): 2,110 to 6,771 s each on 4 vCPUs (AMD EPYC, Intel Xeon).", "r²SCAN relaxation, 128 runs (168 atoms): 144 to 1,174 s each on 16 vCPUs (AMD EPYC, Intel Xeon).", "HSE06 single point, 4 runs (168 atoms): 467 to 1,101 s each on 16 vCPUs (AMD EPYC)."]}